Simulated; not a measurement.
{"formula": "Y4IrAu3", "space_group": "P4/mmm", "property": "plasma frequency and Fermi velocity", "method": {"name": "r²SCAN", "program": "The DFT code and BoltzTraP2 26.3.1", "known_error": "In our tests on 28 metals, its plasma frequencies missed the measured ones by 13% in the median and were mostly too high, most of all in the magnets Fe and FeSn, at 1.7 and 2.6 times the measured."}, "notes": ["BoltzTraP2 interpolated the bands from 304 irreducible k-points. The sums over the Fermi surface are at 300 K, without spin–orbit coupling. The plasma frequency is Drude's, unscreened. All electrons are taken to have one mean free path λ, which isn't calculated. Correlations that make electrons heavier are left out."], "structure": {"cell": {"a": 3.524, "c": 14.332}, "sites": [["Y", "2g", 0, 0, 0.1153], ["Y", "2g", 0, 0, 0.3721], ["Ir", "1c", 0.5, 0.5, 0], ["Au", "1d", 0.5, 0.5, 0.5], ["Au", "2h", 0.5, 0.5, 0.2467]], "relaxed_in": "r²SCAN", "starting_structure": "a calculated one from the Alexandria database"}, "values": {"plasma_frequency_eV": 5.4, "rms_fermi_velocity_1e5_m_per_s": 6.54, "resistivity_times_mean_free_path_1e-16_ohm_m2": 11.8, "lowest_plasma_frequency_eV": 5.23, "highest_plasma_frequency_eV": 5.48, "resistivity_times_mean_free_path_along_best_axis_1e-16_ohm_m2": 11.1, "resistivity_times_mean_free_path_along_worst_axis_1e-16_ohm_m2": 13.6}, "ground_state": {"method": "r²SCAN", "program": "dft", "energy_above_hull_meV_per_atom": 34, "magnetic_order": "none"}, "notes_on_the_results": {"notes": ["The plasma frequency is 5.48 eV in the ab plane and 5.23 along c, with a root mean square of 5.40. On their own k-mesh, these sums have 0.58 states per eV and atom at the Fermi level.", "The resistivity times λ is 11.1 × 10⁻¹⁶ Ω m² in the ab plane and 13.6 along c, with a harmonic mean of 11.8."]}, "run_times": {"this_property": ["r²SCAN single point with band energies, 2 runs (8 atoms, 256 k-points): 16 s (bands at 56 k-points) and 20 s (bands at 128 k-points) on 4 vCPUs (AMD EPYC).", "r²SCAN single point with band energies, 3 runs (8 atoms, 256 k-points): from 10 s (bands at 304 k-points) to 12 s (bands at 320 k-points) on 16 vCPUs (AMD EPYC), summing to 34 s.", "BoltzTraP2, band interpolation and Boltzmann transport, 3 runs (8 atoms, 9 bands): from 11 s (56 irreducible k-points) to 16 s (304 irreducible k-points) on 4 vCPUs, summing to 40 s.", "Together these used 14 vCPU-minutes."]}}